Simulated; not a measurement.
{"series": "Grain boundaries in MgO (rock salt): the misorientation of the (113) twin, on other planes through [1-10]", "what_changes": "the plane's inclination to (113)", "about": "These values are gathered from the members' own records, and the series may have further members that aren't given here. A pair of members is compared in the methods that have both. The methods disagree on it if two put it in opposite orders, each by more than any stated margin, and it's otherwise too close to tell if one is within that margin. Signs are counted likewise. A percentage is null where the mean size is within the margin. Agreement between methods doesn't show that they're right.", "quantities": [{"quantity": "the boundary's energy, in J/m²", "methods_and_checks": ["DFT at 0 K in the DFT code, on the lowest form that a search with potentials found, but for any that was set aside. r²SCAN relaxed it, and HSE06 and PBEsol are single points, scaled to their own bulk volumes. The boundary has the crystal's own composition. The parted faces keep the boundary's repeat, or a small multiple of it, with no larger reconstruction, and may keep part of the boundary. A larger repeat or a further search may find a weaker cut. Too few measurements could be compared to pass or fail our energies of oxides' boundaries. The mean error of r²SCAN was 0.83 J/m² for 2 loosely measured polycrystals, MgO and Al₂O₃ (45% of their size). Two or three ordered boundaries stood for each."], "members": [{"member": "0.0°, Σ11 (113)[1-10] symmetric tilt boundary", "r²SCAN": 2.734, "HSE06": 2.636, "PBEsol": 2.577}, {"member": "54.7°, Σ11 (441)/(-2-25)[1-10] asymmetric tilt boundary", "r²SCAN": 2.675, "HSE06": 2.591, "PBEsol": 2.515}, {"member": "70.5°, Σ11 (77-1)/(-5-57)[1-10] asymmetric tilt boundary", "note": "On average its cut runs about 2 Å to one side of the boundary's plane, so one face may keep most or all of the boundary.", "r²SCAN": 2.466, "HSE06": 2.409, "PBEsol": 2.316}, {"member": "90°, Σ11 (332)[1-10] symmetric tilt boundary", "r²SCAN": 2.304, "HSE06": 2.25, "PBEsol": 2.158}], "agreement": {"margin": 0.02, "all methods": {"on_each_member's_sign": {"agree": 4, "disagree": 0}, "on_each_pair's_order": {"agree": 6, "disagree": 0}}, "HSE06 against r²SCAN": {"on_each_member's_sign": {"agree": 4, "disagree": 0}, "on_each_pair's_order": {"agree": 6, "disagree": 0}, "mean_difference": -0.0732, "mean_absolute_difference_as_percent_of_the_mean_size": 2.9, "mean_absolute_difference_in_changes_between_members_as_percent_of_their_mean_size": 10.6}, "PBEsol against r²SCAN": {"on_each_member's_sign": {"agree": 4, "disagree": 0}, "on_each_pair's_order": {"agree": 6, "disagree": 0}, "mean_difference": -0.153, "mean_absolute_difference_as_percent_of_the_mean_size": 6.0, "mean_absolute_difference_in_changes_between_members_as_percent_of_their_mean_size": 3.3}}}, {"quantity": "the work of separation, in J/m²", "methods_and_checks": ["DFT at 0 K in the DFT code, on the lowest form that a search with potentials found, but for any that was set aside. r²SCAN relaxed it, and HSE06 and PBEsol are single points, scaled to their own bulk volumes. The boundary has the crystal's own composition. The parted faces keep the boundary's repeat, or a small multiple of it, with no larger reconstruction, and may keep part of the boundary. A larger repeat or a further search may find a weaker cut. Too few measurements could be compared to pass or fail our energies of oxides' boundaries. The mean error of r²SCAN was 0.83 J/m² for 2 loosely measured polycrystals, MgO and Al₂O₃ (45% of their size). Two or three ordered boundaries stood for each."], "members": [{"member": "0.0°, Σ11 (113)[1-10] symmetric tilt boundary", "r²SCAN": 1.72, "HSE06": 1.54, "PBEsol": 1.6}, {"member": "54.7°, Σ11 (441)/(-2-25)[1-10] asymmetric tilt boundary", "r²SCAN": 2.15, "HSE06": 1.96, "PBEsol": 2.01}, {"member": "70.5°, Σ11 (77-1)/(-5-57)[1-10] asymmetric tilt boundary", "note": "On average its cut runs about 2 Å to one side of the boundary's plane, so one face may keep most or all of the boundary.", "r²SCAN": 2.35, "HSE06": 2.12, "PBEsol": 2.2}, {"member": "90°, Σ11 (332)[1-10] symmetric tilt boundary", "r²SCAN": 2.47, "HSE06": 2.22, "PBEsol": 2.32}], "agreement": {"margin": 0.04, "all methods": {"on_each_member's_sign": {"agree": 4, "disagree": 0}, "on_each_pair's_order": {"agree": 6, "disagree": 0}}, "HSE06 against r²SCAN": {"on_each_member's_sign": {"agree": 4, "disagree": 0}, "on_each_pair's_order": {"agree": 6, "disagree": 0}, "mean_difference": -0.212, "mean_absolute_difference_as_percent_of_the_mean_size": 9.8, "mean_absolute_difference_in_changes_between_members_as_percent_of_their_mean_size": 10.2}, "PBEsol against r²SCAN": {"on_each_member's_sign": {"agree": 4, "disagree": 0}, "on_each_pair's_order": {"agree": 6, "disagree": 0}, "mean_difference": -0.14, "mean_absolute_difference_as_percent_of_the_mean_size": 6.4, "mean_absolute_difference_in_changes_between_members_as_percent_of_their_mean_size": 4.1}}}, {"quantity": "the excess volume, in Å³/Å²", "methods_and_checks": ["DFT at 0 K in the DFT code, on the lowest form that a search with potentials found, but for any that was set aside. r²SCAN relaxed it, and HSE06 and PBEsol are single points, scaled to their own bulk volumes. The boundary has the crystal's own composition. The parted faces keep the boundary's repeat, or a small multiple of it, with no larger reconstruction, and may keep part of the boundary. A larger repeat or a further search may find a weaker cut. Too few measurements could be compared to pass or fail our energies of oxides' boundaries. The mean error of r²SCAN was 0.83 J/m² for 2 loosely measured polycrystals, MgO and Al₂O₃ (45% of their size). Two or three ordered boundaries stood for each."], "members": [{"member": "0.0°, Σ11 (113)[1-10] symmetric tilt boundary", "r²SCAN": 1.11}, {"member": "54.7°, Σ11 (441)/(-2-25)[1-10] asymmetric tilt boundary", "r²SCAN": 0.95}, {"member": "70.5°, Σ11 (77-1)/(-5-57)[1-10] asymmetric tilt boundary", "note": "On average its cut runs about 2 Å to one side of the boundary's plane, so one face may keep most or all of the boundary.", "r²SCAN": 0.55}, {"member": "90°, Σ11 (332)[1-10] symmetric tilt boundary", "r²SCAN": 0.47}]}]}